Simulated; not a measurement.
{"formula": "Ni3PdTe8", "space_group": "C2/m", "property": "electric field gradients and quadrupole couplings", "method": {"name": "r²SCAN+rVV10", "program": "our DFT code", "known_error": "In our tests on 74 crystals, 83 quadrupole couplings of various elements lay typically 10% from the measured ones, and within 25% four times in five, though small ones can be far off."}, "notes": ["The gradients are for atoms at rest. Vzz is the tensor's principal value of largest size. A coupling is the size of eQVzz/h, for the isotope's tabulated quadrupole moment Q (Stone, IAEA, INDC(NDS)-0833, 2021). A site's number counts its element's sites in the structure's order.", "Spin–orbit coupling is left out, which can move the gradients at and beside Te. In our tests it moved some heavy elements' by next to nothing, and Bi's in Bi₂Se₃ by over half.", "The gradient at Pd is what is left of large parts that cancel. In our repeats of gradients over 0.3 × 10²¹ V/m² that passed our other checks, our DFT code's and VASP's sizes differed by over a quarter at 3 of 36 sites of Pd and 12 of 55 of Pt."], "caution": "Some of these results are doubtful; see the notes after them.", "structure": {"cell": {"a": 13.18, "b": 7.632, "c": 7.312, "beta": 127.26}, "sites": [["Ni", "2a", 0, 0, 0], ["Ni", "4e", 0.25, 0.25, 0], ["Pd", "2b", 0, 0.5, 0], ["Te", "4i", 0.2445, 0, 0.2305], ["Te", "4i", 0.2473, 0, 0.763], ["Te", "8j", 0.0064, 0.2407, 0.7629]], "relaxed_in": "r²SCAN+rVV10", "starting_structure": "a calculated one from the Alexandria database"}, "values": {"sites": {"Ni1": {"Vzz_1e21_V_per_m2": 1.12, "asymmetry": 0.49, "Vzz_axis": "at 50° to its shortest bond (to Te)", "isotope": "61Ni", "quadrupole_coupling_size_MHz": 4.4, "highest_NQR_line_MHz": 2.28}, "Ni2": {"Vzz_1e21_V_per_m2": 1.11, "asymmetry": 0.55, "Vzz_axis": "at 50° to its shortest bond (to Te)", "isotope": "61Ni", "quadrupole_coupling_size_MHz": 4.34, "highest_NQR_line_MHz": 2.28}, "Pd": {"Vzz_1e21_V_per_m2": 1.85, "asymmetry": 0.05, "isotope": "105Pd", "quadrupole_coupling_size_MHz": 29.5, "highest_NQR_line_MHz": 8.83}, "Te1": {"Vzz_1e21_V_per_m2": 2.93, "asymmetry": 0.24}, "Te2": {"Vzz_1e21_V_per_m2": 3.68, "asymmetry": 0.51}, "Te3": {"Vzz_1e21_V_per_m2": 3.53, "asymmetry": 0.26}}}, "ground_state": {"method": "r²SCAN+rVV10", "program": "our DFT code", "energy_above_hull_meV_per_atom": 40, "magnetic_order": "none"}, "notes_on_the_results": {"notes": ["At Ni1, a coarser mesh of k-points changes the gradient by 16%.", "At Ni2, a coarser mesh of k-points changes the gradient by 9%.", "By Löwdin's projections, Ni1's d orbitals hold 8.81 electrons, and dxy + dx²−y² − (dxz + dyz)/2 − dz² is +0.01, with z along the axis of Vzz; Ni2's d orbitals hold 8.81 electrons, and dxy + dx²−y² − (dxz + dyz)/2 − dz² is +0.01, with z along the axis of Vzz. These counts move charge from anions to cations, so they compare only between sites with like neighbours, and to about 0.03 electron. A positive imbalance makes Vzz more positive, but uneven p orbitals, which aren't counted, often outweigh it.", "The gradient at Ni1 and Ni2 is less sure than the known error says. In our repeats of gradients over 0.3 × 10²¹ V/m² that passed our other checks, our DFT code's and VASP's sizes differed by over a quarter at 17 of 48 sites of Ni and 12 of 44 of Ir, against 4% of all others.", "At Pd, Te1, Te2 and Te3, a coarser mesh of k-points may change the gradient by up to a quarter, or by 0.04 × 10²¹ V/m² where it is small.", "The remaining notes are on the crystal's structure and ground state.", "The crystal's structure is within 0.1 Å of space group R-3m."]}, "run_times": {"this_property": ["Our DFT code, r²SCAN+rVV10 single point with electric field gradients, 2 runs (12 atoms): 14 s (336 k-points) and 33 s (700 k-points) on 16 vCPUs (AMD EPYC).", "Our DFT code, r²SCAN+rVV10 single point (12 atoms, 336 k-points): 21 s on 16 vCPUs (AMD EPYC).", "Together these used 18 vCPU-minutes."]}}